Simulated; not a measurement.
{"property": "capture of carriers at a defect's level", "host": "α-Al₂O₃", "formula": "Al2O3", "space_group": "R-3c", "defect": "La on a site of Al next to an interstitial H", "symbol": "La_Al–H_i", "level": "(+2/+1)", "series": ["Capture at the levels of La_Al–H_i in α-Al₂O₃", "Capture at the (+2/+1) level of La_Al in α-Al₂O₃, alone and with a neighbouring defect", "Capture at the (+2/+1) level of H_i in α-Al₂O₃, alone and with a neighbouring defect"], "method": "Every value is calculated by DFT, and not measured, in our plane-wave PAW DFT code. Each is under its method's name: the screened hybrid HSE06; DD-r²SCAN, which is r²SCAN with a share of 1/ε∞ = 0.322 of unscreened exact exchange; the middle-range hybrid HISS; or plain r²SCAN, whose gap is too narrow. The cell has 190 sites, on r²SCAN's lattice, with one mean-value k-point and smooth cutoffs centred on 510 eV (HSE06 and HISS) and 540 eV (DD-r²SCAN and r²SCAN). Each charge's start came from a search of many sites, shapes and spins in r²SCAN and HSE06, on an earlier build. HSE06 relaxed those starts. To find two states that a downhill path joins, one charge's structure is then given the other charge and relaxed. Each method relaxed both states at those spins, and followed each along the line through the minima, with closed shells kept unpolarised. Lower electronic states were searched for at both minima's structures, and not at the other points. The points take a looser SCF tolerance than the default, which moved a test's energy by under 0.2 meV. Where the carrier leaves its orbital on the defect, the difference of the two curves is extended as a straight line. Levels have Kumagai and Oba's correction (Phys. Rev. B 89, 195205), and count from that method's own band edges. The ions beyond the cell are added, as a second vibration that a point charge displaces, to the relaxation energies, Huang–Rhys factors, light, barriers and cross-sections. Cross-sections follow Alkauskas, Yan and Van de Walle (Phys. Rev. B 90, 075202), on each method's anharmonic curves. All take HSE06's electron–phonon coupling with the bands within 26 meV of the edge, uncorrected for the cell's charge, and a point charge's Sommerfeld factor at HSE06's harmonic mean mass. That analysis is by our own code. There is no spin–orbit coupling, dispersion term, vibrational entropy or narrowing of the gap by vibrations.", "lab_check": {"result": "This kind missed most of the marks that were set before it was compared with measurements. Only its levels passed. The figures are HSE06's, mostly for Si, Ge and GaN, and no gate oxide or silicon nitride was checked.", "levels": "Passed in HSE06 and DD-r²SCAN, and missed in the other two. 55 of 57 were found, and missed by 0.13 eV on average (10% of the gap), and by up to 0.67. DD-r²SCAN's missed by 0.13, HISS's by 0.18 and r²SCAN's by 0.28. Differences within a host missed by 0.14 eV, which is 90% of their mean size, though those over 0.2 eV had the right sign in 93% of pairs. The only three in oxides (Ga₂O₃ and ZnO) were all about 0.4 eV too shallow (34 to 71% of their depth). HSE06's gaps of GaN and AlN are 8% too narrow, and the other hybrids' 5 to 16% too wide. Oxides' gaps may be further off.", "relaxation_energies": "Missed. 20 were too large by 0.17 eV on average (53% of the measured mean), as an offset and not a factor, and the other hybrids' were larger still. In GaN about 0.07 eV of that comes from how the measured ones are defined. Changes within a host were good to 28%, and those over 0.1 eV had the right sign in 96% of pairs. Ten phonon energies were 37% too low, largely as they leave out the ions beyond the cell.", "light": "Missed. All 16 energies were too low, by 0.45 eV on average (17%; DD-r²SCAN's missed by 12% and HISS's by 11%) and by up to 1.3 in ZnO, though changes over 0.2 eV within a host all had the right sign. Ten widths in GaN were within 11% on average, but their order was unreliable.", "cross_sections": "Missed badly. 30 of 44 got a value. The 16 that release under three times their relaxation energy were off by a median factor of 10, and by up to 10⁵. The other 14 were off by a median factor of about 6,000, and by up to 10¹⁰ or more, nearly all too low, as were all 7 at attractive centres.", "barriers": "Missed. The cross-sections' own had a value for only 11, which missed by 0.02 eV on average, or as much as their size. Of the 16 classical barriers on the curves, 8 were under 0.1 eV, and the rest were 0.12 to 2.3 eV. So a high barrier or a small cross-section here doesn't show that the real capture is slow."}, "known_error": "A random sample, of 69 levels of 25 defects, was repeated in HSE06 in a cell about twice as large, at one k-point. In gaps over 2 eV the levels moved by 0.3% of the gap on average, the relaxation energies by 1.5% of their mean and the barriers by 5% of theirs. In narrower gaps those were 1.3%, 7% and 27%, the last mostly in a few cases. Cross-sections typically moved under twofold, but at worst by over 10⁵ (in Ge). By the later, fuller set of those repeats, about one in nine distances between the minima, and one in seven Huang–Rhys factors, moved by 10% or more. Searching 26 crossings in all coordinates changed their barriers by about 20% of their mean, and lowered 5 by over 0.1 eV. In a small cell, VASP's HSE06 repeated 172 sums of the two relaxation energies to 0.3% of their mean in the wider gaps, and to 0.5% in the narrower. In one more it ended in another electronic state, and was 55% higher. A barrier that rests on an extended curve is rough. Searching 61 defects again, with three times the random moves, found a lower state at 7 of their 183 stable charges (4%).", "definitions": "Q is the mass-weighted distance along the straight line from the higher charge's minimum (x = 0) to the lower's (x = 1). A charge's relaxation energy is its energy at the other's structure above its own minimum. Its phonon energy is from the cell's curvature along Q about that minimum, and its Huang–Rhys factor counts the phonons in its relaxation. A barrier on the curves is the least classical energy at which the two states meet, with the carrier at its band's edge. Tunnelling or a crossing off the line can make a real activation energy far lower, and a repulsive centre's field adds to it. Marcus's is (released − λ)²/4λ, for the mean relaxation energy λ, where the two are within twofold. A capture is inverted if it releases more than the final charge's relaxation energy. Light's energies are vertical ones, between the level and that band's edge. They're given where they lie in the gap and both charges keep the carrier on the defect, and don't show that it glows. A width is at half height, for a Gaussian. It takes one vibration along the line for all those in the cell, and so is narrower than they would give wherever soft and stiff ones both take part. A cross-section is for direct capture by many phonons alone, into one final structure, and is the coefficient over √(3kT/m), with the density-of-states mass. It leaves out capture through excited or hydrogen-like states, other vibrations, Auger capture and light, so a real one can be far larger. The carrier is taken to be in its band, though many oxides trap holes by themselves. A host's atom between the sites, with an empty site beside it, has sometimes just swung aside by about 1 Å, with its bonds whole. A small v is a vacancy.", "notes_with_values_in_HSE06_unless_they_name_another_method": ["Some of these results are doubtful; see the notes after them."], "band_gap_eV": {"HSE06": 8.11, "DD-r²SCAN": 10.15, "HISS": 9.45, "r²SCAN": 7.15}, "level_above_valence_band_eV": {"HSE06": 0.45, "DD-r²SCAN": 1.42, "HISS": 0.88, "r²SCAN": -0.12}, "distance_between_the_minima_u½Å": {"HSE06": 2.06, "DD-r²SCAN": 2.34, "HISS": 2.31, "r²SCAN": 1.54}, "longest_move_of_an_atom_Å": {"HSE06": 0.19, "DD-r²SCAN": 0.22, "HISS": 0.22, "r²SCAN": 0.13}, "part_of_each_relaxation_energy_from_ions_beyond_the_cell_eV": 0.39, "states": [{"charge": 2, "net_spin_μB": 1, "structure_in_HSE06": "One H lies between the sites, with 1 O at 0.98 Å. One La lies 0.56 Å from a 6-fold site of Al, with 10 O at 2.13 to 3.01 Å. Those two atoms are 3.38 Å apart.", "relaxation_is_a_rough_one_from_an_extended_curve_in": "r²SCAN", "relaxation_energy_eV": {"HSE06": 1.02, "DD-r²SCAN": 1.45, "HISS": 1.4, "r²SCAN": 0.62}, "phonon_energy_meV": {"HSE06": 44, "DD-r²SCAN": 45, "HISS": 45, "r²SCAN": 32}, "Huang_Rhys_factor": {"HSE06": 18.0, "DD-r²SCAN": 27.0, "HISS": 26.0, "r²SCAN": 11.0}}, {"charge": 1, "net_spin_μB": 0, "structure_in_HSE06": "One H lies between the sites, with 1 O at 0.98 Å. One La lies 0.55 Å from a 6-fold site of Al, with 10 O at 2.13 to 3.06 Å. Those two atoms are 3.37 Å apart.", "relaxation_energy_eV": {"HSE06": 1.72, "DD-r²SCAN": 1.96, "HISS": 1.96, "r²SCAN": 1.08}, "phonon_energy_meV": {"HSE06": 53, "DD-r²SCAN": 53, "HISS": 53, "r²SCAN": 50}, "Huang_Rhys_factor": {"HSE06": 29.0, "DD-r²SCAN": 33.0, "HISS": 33.0, "r²SCAN": 17.0}}], "electron_capture": {"reaction": "La_Al–H_i(+2) + e⁻ → La_Al–H_i(+1)", "centre": "attractive", "energy_released_eV": {"HSE06": 7.67, "DD-r²SCAN": 8.73, "HISS": 8.57, "r²SCAN": 7.27}, "barrier_on_the_curves_eV": {"HSE06": "over 2.5", "DD-r²SCAN": "over 2.5", "HISS": "over 2.5", "r²SCAN": "over 2.5"}, "Marcus's_barrier_eV": {"HSE06": "over 2.5", "DD-r²SCAN": "over 2.5", "HISS": "over 2.5", "r²SCAN": "over 2.5"}, "emitted_light_eV": {"HSE06": 5.95, "DD-r²SCAN": 6.77, "HISS": 6.61, "r²SCAN": 6.2}, "its_width_at_0_K_eV": {"HSE06": 0.81, "DD-r²SCAN": 0.8, "HISS": 0.81, "r²SCAN": 0.72}, "doubts_on_the_cross_section": "In HSE06 the capture releases over three times its relaxation energy, where one vibration gives far too little, and other routes usually take over. An attractive centre often captures much faster through its hydrogen-like states.", "direct_multiphonon_cross_section_at_300_K_cm²": {"HSE06": "under 1e-24", "DD-r²SCAN": "under 1e-24", "HISS": "under 1e-24", "r²SCAN": "under 1e-24"}, "in_HSE06": {"coupling_eV_per_u½Å": 0.02, "coupling_taken_at": "La_Al–H_i(+2)", "Sommerfeld_factor_at_300_K": 20.0}}, "hole_capture": {"reaction": "La_Al–H_i(+1) + h⁺ → La_Al–H_i(+2)", "centre": "repulsive", "energy_released_eV": {"HSE06": 0.45, "DD-r²SCAN": 1.42, "HISS": 0.88, "r²SCAN": -0.12}, "barrier_rests_on_an_extended_curve_in": "DD-r²SCAN and HISS", "barrier_on_the_curves_eV": {"DD-r²SCAN": 0.0, "HISS": 0.09}, "Marcus's_barrier_eV": {"HSE06": 0.16, "DD-r²SCAN": 0.01, "HISS": 0.1, "r²SCAN": 0.28}, "absorbed_light_that_frees_the_carrier_eV": {"HSE06": 2.17, "DD-r²SCAN": 3.38, "HISS": 2.84, "r²SCAN": 0.96}, "direct_multiphonon_cross_section_at_300_K_cm²": {"HSE06": 5.6e-19, "DD-r²SCAN": 4.4e-17, "HISS": 3.5e-18, "r²SCAN": 1.9e-21}, "its_range_among_the_hybrids_in_decades": 1.9, "in_HSE06": {"coupling_eV_per_u½Å": 0.053, "coupling_taken_at": "La_Al–H_i(+2)", "Sommerfeld_factor_at_300_K": 0.0013, "coefficient_at_300_K_cm³_per_s": 4.4e-12, "cross_section_cm²": {"150 K": 3.3e-20, "450 K": 2.9e-18}, "its_activation_energy_near_300_K_eV": 0.11}}, "agreement_between_methods": {"the_level_lies": {"in the gap's lower half": "HSE06, DD-r²SCAN and HISS", "outside the gap": "r²SCAN"}, "the_lower_barrier_on_the_curves_is": {"the hole's": "HSE06, DD-r²SCAN, HISS and r²SCAN"}, "the_electron's_capture_is": {"inverted": "HSE06, DD-r²SCAN, HISS and r²SCAN"}, "the_hole's_capture_is": {"not inverted": "HSE06, DD-r²SCAN, HISS and r²SCAN"}, "range_of_λ_among_the_hybrids_as_percent_of_its_mean": 21}, "atoms_in_HSE06": {"orbital_that_takes_the_carrier": "By Löwdin's projections at x = 0.5 and one k-point, which can make like atoms differ, it has 38% on O12 (mostly p), 32% on O6 (mostly p) and 6% on La1 (mostly d), and 11% on the half of the atoms that is furthest from the defect.", "bonds_and_near_distances_that_change_most_Å_from_+2_to_+1": ["Al6–O12 2.257 → 1.996", "O6–O12 2.09 → 2.29", "O12–Al8 1.935 → 1.800", "O9–Al6 1.808 → 1.916", "O10–La1 3.210 → 3.120", "O13–Al7 1.879 → 1.966", "Al5–O6 1.890 → 1.804"], "columns": "atom | place at x = 0, in Å from the defect's middle | move to x = 1, in Å | moments at x = 0 and 1, in μB | Bader charges likewise", "nearest_atoms": ["H1 | 0.92 -0.35 -1.38 | 0.03 0.01 -0.02 | 0.00 0.00 | 0.62 0.62", "La1 | -0.92 0.35 1.38 | 0.08 0.01 0.00 | 0.04 0.00 | 2.13 2.12", "O1 | 0.79 0.25 -0.61 | 0.01 -0.01 -0.02 | 0.00 0.00 | -1.52 -1.53", "O2 | -0.08 -1.06 -2.63 | 0.00 -0.01 -0.01 | 0.00 0.00 | -1.70 -1.71", "O3 | 2.29 0.48 -2.69 | 0.00 0.00 -0.01 | 0.00 0.00 | -1.72 -1.72", "Al1 | -0.96 0.42 -1.84 | 0.00 -0.01 0.01 | 0.00 0.00 | 2.59 2.58", "Al2 | 1.70 -1.15 0.44 | 0.01 -0.01 0.00 | 0.00 0.00 | 2.59 2.58", "O4 | 0.13 2.18 1.65 | 0.01 0.04 0.01 | 0.00 0.00 | -1.62 -1.63", "O5 | 0.32 -1.36 1.71 | 0.02 -0.04 0.00 | 0.01 0.00 | -1.62 -1.63", "O6 | -3.10 0.17 1.72 | 0.15 0.11 -0.04 | 0.31 0.00 | -1.39 -1.62", "Al3 | 1.61 1.82 -1.40 | 0.00 0.01 0.00 | 0.00 0.00 | 2.59 2.59", "O7 | 0.85 -2.49 -0.51 | 0.00 -0.01 0.00 | 0.00 0.00 | -1.72 -1.72", "Al4 | 1.56 -1.00 -3.56 | -0.01 -0.01 -0.01 | 0.00 0.00 | 2.59 2.59", "O8 | -1.56 1.71 -0.58 | 0.01 0.01 -0.01 | 0.00 0.00 | -1.67 -1.68", "O9 | -1.51 -1.06 3.73 | -0.04 0.00 -0.02 | 0.00 0.00 | -1.71 -1.71", "Al5 | -3.35 1.83 2.57 | 0.03 -0.01 -0.03 | 0.01 0.00 | 2.58 2.59", "Al6 | -3.22 -1.04 3.13 | -0.11 0.04 -0.15 | 0.01 0.00 | 2.58 2.59", "O10 | 2.27 0.24 1.66 | -0.01 0.00 -0.01 | 0.00 0.00 | -1.72 -1.72", "O11 | 2.41 -2.36 1.67 | 0.01 -0.01 -0.01 | 0.00 0.00 | -1.72 -1.72", "O12 | -4.80 -1.03 1.52 | 0.01 -0.06 0.11 | 0.52 0.00 | -1.25 -1.72", "Al7 | -5.65 0.46 0.76 | 0.04 -0.09 0.07 | 0.01 0.00 | 2.59 2.59", "Al8 | -5.64 -2.43 2.56 | 0.00 0.02 -0.06 | 0.01 0.00 | 2.59 2.59", "O13 | -6.32 1.67 -0.51 | 0.00 -0.03 0.02 | 0.00 0.00 | -1.73 -1.72"]}, "curves_in_HSE06": {"columns": "x | Q in u½Å | the cell's energy in eV above its own minimum, of La_Al–H_i(+2) | of La_Al–H_i(+1). Brackets mark a point that the curve leaves out, as one charge's electrons are changing their state there or before it, and a dash one that wasn't obtained.", "points": ["-1.57 | -3.22 | 2.602 | 7.984", "-1.16 | -2.38 | 1.404 | 5.772", "-0.77 | -1.58 | 0.608 | 3.958", "-0.39 | -0.81 | 0.155 | 2.510", "0.00 | 0.00 | 0.000 | 1.329", "0.25 | 0.51 | 0.058 | 0.761", "0.50 | 1.03 | 0.216 | 0.345", "0.75 | 1.54 | 0.433 | 0.088", "1.00 | 2.06 | (0.625) | 0.000", "1.32 | 2.71 | (0.772) | 0.149", "1.63 | 3.36 | – | 0.613", "1.94 | 4.00 | – | 1.415", "2.26 | 4.64 | – | 2.620"]}, "host_crystal": {"primitive_cell_Å": ["-4.7596 0.0000 0.0000", "2.3798 -4.1219 0.0000", "-2.3798 1.3740 4.3321"], "supercell_matrix": [[-2, -3, -1], [0, 2, -1], [3, 0, -1]], "nearest_image_Å": 12.7, "means_over_directions_in_r²SCAN": {"optical_permittivity": 3.1, "static_permittivity": 10.1, "mean_longitudinal_optical_phonon_meV": 108}, "masses_of_one_band_and_valley_in_HSE06": {"electron": {"density_of_states": 0.38, "harmonic_mean": 0.38}, "hole": {"density_of_states": 2.1, "harmonic_mean": 0.9}}}, "notes_on_the_results": {"notes_with_values_in_HSE06_unless_they_name_another_method": ["This La_Al–H_i(+2) lies 0.06 eV above the lowest that was found at that charge. The level between the two charges' lowest states is at 0.50 eV from the valence band's edge.", "The search for starts, in HSE06 or r²SCAN, met a state well under its own lowest La_Al–H_i(+2), at this charge or another, in which the host had rearranged further or another defect had formed. That state wasn't taken as a start.", "In HSE06, DD-r²SCAN and HISS the carrier changes its orbital on the defect between the minima. The curves keep to one orbital, so barriers beyond that change are less sure.", "In r²SCAN the level lies outside the gap, so one of the two charges would give up its carrier to a band."]}, "run_times": ["HSE06 relaxation and search for lower electronic states in our DFT code, 3 runs (191 atoms): 21 to 22 s each on one H100.", "HSE06 in our DFT code: both charges' relaxations, the points of both curves, and the searches for lower electronic states (191 atoms): 206 s on one H100.", "HSE06 relaxation of the perfect supercell, and band edges in the primitive cell, in our DFT code (190 atoms): 22 s on one H200.", "HSE06 electron–phonon couplings with the band edges in our DFT code (191 atoms): 135 s on one H100.", "DD-r²SCAN in our DFT code: both charges' relaxations, the points of both curves, and the searches for lower electronic states (191 atoms): 255 s on one H100.", "DD-r²SCAN relaxation of the perfect supercell, and band edges in the primitive cell, in our DFT code (190 atoms): 14 s on one H200.", "HISS in our DFT code: both charges' relaxations, the points of both curves, and the searches for lower electronic states (191 atoms): 254 s on one H100.", "HISS relaxation of the perfect supercell, and band edges in the primitive cell, in our DFT code (190 atoms): 28 s on one H200.", "r²SCAN in our DFT code: both charges' relaxations, the points of both curves, and the searches for lower electronic states (191 atoms): 746 s on 32 vCPUs (AMD EPYC 9755).", "r²SCAN relaxation of the perfect supercell, and band edges in the primitive cell, in our DFT code (190 atoms): 12 s on 32 vCPUs (AMD EPYC)."]}